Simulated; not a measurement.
{"formula": "Rb2SnO2", "space_group": "P2_12_12_1", "property": "infrared spectrum", "method": {"name": "r²SCAN, from the harmonic vibrations at Γ and the Born charges", "program": "dft", "known_error": "In our tests of r²SCAN on 200 measured infrared and Raman lines of 41 crystals, half of the frequencies were within 1.6% and nine in ten within 7%, soft ones worst, but no intensity was compared with a measurement."}, "notes": ["By symmetry, the optical modes are 15A, seen in Raman spectra alone; and 14B1 + 14B2 + 14B3, seen in both Raman and infrared spectra.", "Only a few kinds of bond are examined in naming a mode's motion, so it may also stretch others.", "The lines are at their harmonic, transverse frequencies. Stability away from Γ wasn't calculated. Intensities are areas, averaged over directions and for a mole of the formula as it's written. A relative one has the largest as 100, and is null where symmetry forbids the line. Brackets give the direction of the field that is absorbed. Only the main shares of the kinetic energy are given.", "The values leave out spin–orbit coupling.", "The remaining notes are on the crystal's structure and ground state.", "The gap in r²SCAN is typically 20 to 30% too narrow, by our tests."], "caution": "Some of these results are doubtful; see the notes after them.", "structure": {"cell": {"a": 5.776, "b": 7.503, "c": 11.277}, "sites": [["Rb", "4a", -0.0092, 0.107, 0.417], ["Rb", "4a", -0.0055, 0.6443, 0.7615], ["Sn", "4a", -0.0056, 0.6105, 0.4421], ["O", "4a", -0.0171, 0.4169, 0.564], ["O", "4a", 0.1527, 0.8028, 0.5475]], "relaxed_in": "r²SCAN", "starting_structure": "a measured one from the Crystallography Open Database"}, "values": {"infrared_active_lines": 42, "strongest_line_cm-1": 492, "its_intensity_km_per_mol": 629, "total_intensity_km_per_mol": 2122, "highest_polar_longitudinal_frequency_cm-1": 624, "lines": [{"frequency_cm-1": 31, "symmetry": "A", "relative_intensity": null, "raman_active": true, "kinetic_energy": "Rb 62%, Sn 29%"}, {"frequency_cm-1": 38, "symmetry": "B1 (∥ c)", "relative_intensity": 0, "raman_active": true, "kinetic_energy": "Sn 56%, Rb 33%"}, {"frequency_cm-1": 38, "symmetry": "B2 (∥ b)", "relative_intensity": 1, "raman_active": true, "kinetic_energy": "Rb 64%, Sn 29%"}, {"frequency_cm-1": 42, "symmetry": "A", "relative_intensity": null, "raman_active": true, "kinetic_energy": "Rb 63%, Sn 31%"}, {"frequency_cm-1": 45, "symmetry": "B2 (∥ b)", "relative_intensity": 0, "raman_active": true, "kinetic_energy": "Rb 99%"}, {"frequency_cm-1": 47, "symmetry": "B1 (∥ c)", "relative_intensity": 0, "raman_active": true, "kinetic_energy": "Rb 98%"}, {"frequency_cm-1": 49, "symmetry": "A", "relative_intensity": null, "raman_active": true, "kinetic_energy": "Rb 98%"}, {"frequency_cm-1": 50, "symmetry": "B3 (∥ a)", "relative_intensity": 0, "raman_active": true, "kinetic_energy": "Rb 71%, Sn 15%"}, {"frequency_cm-1": 58, "symmetry": "A", "relative_intensity": null, "raman_active": true, "kinetic_energy": "Rb 70%, Sn 15%, O 15%"}, {"frequency_cm-1": 60, "symmetry": "B3 (∥ a)", "relative_intensity": 3, "raman_active": true, "kinetic_energy": "Rb 68%, Sn 23%"}, {"frequency_cm-1": 69, "symmetry": "B3 (∥ a)", "relative_intensity": 0, "raman_active": true, "kinetic_energy": "Rb 73%, Sn 21%"}, {"frequency_cm-1": 73, "symmetry": "A", "relative_intensity": null, "raman_active": true, "kinetic_energy": "Rb 90%"}, {"frequency_cm-1": 73, "symmetry": "B1 (∥ c)", "relative_intensity": 0, "raman_active": true, "kinetic_energy": "Rb 73%, Sn 19%"}, {"frequency_cm-1": 74, "symmetry": "B2 (∥ b)", "relative_intensity": 0, "raman_active": true, "kinetic_energy": "Rb 84%"}, {"frequency_cm-1": 78, "symmetry": "B2 (∥ b)", "relative_intensity": 0, "raman_active": true, "kinetic_energy": "Rb 72%, Sn 24%"}, {"frequency_cm-1": 78, "symmetry": "B3 (∥ a)", "relative_intensity": 0, "raman_active": true, "kinetic_energy": "Rb 60%, Sn 33%"}, {"frequency_cm-1": 83, "symmetry": "B2 (∥ b)", "relative_intensity": 1, "raman_active": true, "kinetic_energy": "Rb 77%, Sn 17%"}, {"frequency_cm-1": 86, "symmetry": "B1 (∥ c)", "relative_intensity": 0, "raman_active": true, "kinetic_energy": "Rb 88%"}, {"frequency_cm-1": 87, "symmetry": "A", "relative_intensity": null, "raman_active": true, "kinetic_energy": "Rb 72%, Sn 22%"}, {"frequency_cm-1": 93, "symmetry": "B1 (∥ c)", "relative_intensity": 3, "raman_active": true, "kinetic_energy": "Rb 79%, Sn 17%"}, {"frequency_cm-1": 94, "symmetry": "B2 (∥ b)", "relative_intensity": 0, "raman_active": true, "kinetic_energy": "Rb 75%, Sn 20%"}, {"frequency_cm-1": 96, "symmetry": "A", "relative_intensity": null, "raman_active": true, "kinetic_energy": "Rb 63%, Sn 30%"}, {"frequency_cm-1": 98, "symmetry": "B3 (∥ a)", "relative_intensity": 0, "raman_active": true, "kinetic_energy": "Rb 90%"}, {"frequency_cm-1": 103, "symmetry": "B3 (∥ a)", "relative_intensity": 0, "raman_active": true, "kinetic_energy": "Rb 82%, Sn 16%"}, {"frequency_cm-1": 105, "symmetry": "B1 (∥ c)", "relative_intensity": 0, "raman_active": true, "kinetic_energy": "Rb 77%, Sn 19%"}, {"frequency_cm-1": 106, "symmetry": "A", "relative_intensity": null, "raman_active": true, "kinetic_energy": "Sn 53%, Rb 37%"}, {"frequency_cm-1": 116, "symmetry": "B3 (∥ a)", "relative_intensity": 0, "raman_active": true, "kinetic_energy": "Sn 45%, Rb 40%"}, {"frequency_cm-1": 120, "symmetry": "B2 (∥ b)", "relative_intensity": 2, "raman_active": true, "kinetic_energy": "Rb 54%, Sn 41%"}, {"frequency_cm-1": 123, "symmetry": "B1 (∥ c)", "relative_intensity": 6, "raman_active": true, "kinetic_energy": "Rb 75%, Sn 20%"}, {"frequency_cm-1": 139, "symmetry": "A", "relative_intensity": null, "raman_active": true, "kinetic_energy": "Sn 51%, Rb 32%, O 17%"}, {"frequency_cm-1": 144, "symmetry": "B3 (∥ a)", "relative_intensity": 0, "raman_active": true, "kinetic_energy": "Rb 49%, Sn 40%"}, {"frequency_cm-1": 153, "symmetry": "B2 (∥ b)", "relative_intensity": 0, "raman_active": true, "kinetic_energy": "Sn 63%, O 24%"}, {"frequency_cm-1": 154, "symmetry": "B1 (∥ c)", "relative_intensity": 0, "raman_active": true, "kinetic_energy": "Sn 62%, O 24%"}, {"frequency_cm-1": 162, "symmetry": "A", "relative_intensity": null, "raman_active": true, "kinetic_energy": "O 86%"}, {"frequency_cm-1": 163, "symmetry": "B3 (∥ a)", "relative_intensity": 9, "raman_active": true, "kinetic_energy": "O 86%"}, {"frequency_cm-1": 175, "symmetry": "B2 (∥ b)", "relative_intensity": 12, "raman_active": true, "kinetic_energy": "O 82%"}, {"frequency_cm-1": 176, "symmetry": "B1 (∥ c)", "relative_intensity": 0, "raman_active": true, "kinetic_energy": "O 84%"}, {"frequency_cm-1": 235, "symmetry": "B1 (∥ c)", "relative_intensity": 0, "raman_active": true, "kinetic_energy": "O 89%"}, {"frequency_cm-1": 237, "symmetry": "B2 (∥ b)", "relative_intensity": 0, "raman_active": true, "kinetic_energy": "O 90%"}, {"frequency_cm-1": 249, "symmetry": "A", "relative_intensity": null, "raman_active": true, "kinetic_energy": "O 92%"}, {"frequency_cm-1": 253, "symmetry": "B3 (∥ a)", "relative_intensity": 3, "raman_active": true, "kinetic_energy": "O 91%"}, {"frequency_cm-1": 275, "symmetry": "A", "relative_intensity": null, "raman_active": true, "kinetic_energy": "O 89%"}, {"frequency_cm-1": 279, "symmetry": "B3 (∥ a)", "relative_intensity": 21, "raman_active": true, "kinetic_energy": "O 86%"}, {"frequency_cm-1": 304, "symmetry": "B1 (∥ c)", "relative_intensity": 14, "raman_active": true, "kinetic_energy": "O 92%"}, {"frequency_cm-1": 306, "symmetry": "B3 (∥ a)", "relative_intensity": 0, "raman_active": true, "kinetic_energy": "O 77%, Sn 23%"}, {"frequency_cm-1": 307, "symmetry": "B2 (∥ b)", "relative_intensity": 0, "raman_active": true, "kinetic_energy": "O 92%"}, {"frequency_cm-1": 309, "symmetry": "A", "relative_intensity": null, "raman_active": true, "kinetic_energy": "O 76%, Sn 23%"}, {"frequency_cm-1": 364, "symmetry": "B1 (∥ c)", "relative_intensity": 15, "raman_active": true, "kinetic_energy": "O 83%, Sn 17%"}, {"frequency_cm-1": 379, "symmetry": "B2 (∥ b)", "relative_intensity": 14, "raman_active": true, "kinetic_energy": "O 86%"}, {"frequency_cm-1": 491, "symmetry": "A", "relative_intensity": null, "raman_active": true, "kinetic_energy": "O 93%", "motion": "stretches Sn–O"}, {"frequency_cm-1": 492, "symmetry": "B3 (∥ a)", "relative_intensity": 100, "raman_active": true, "kinetic_energy": "O 93%", "motion": "stretches Sn–O"}, {"frequency_cm-1": 510, "symmetry": "B1 (∥ c)", "relative_intensity": 10, "raman_active": true, "kinetic_energy": "O 88%", "motion": "stretches Sn–O"}, {"frequency_cm-1": 519, "symmetry": "B2 (∥ b)", "relative_intensity": 84, "raman_active": true, "kinetic_energy": "O 89%", "motion": "stretches Sn–O"}, {"frequency_cm-1": 563, "symmetry": "A", "relative_intensity": null, "raman_active": true, "kinetic_energy": "O 89%", "motion": "stretches Sn–O"}, {"frequency_cm-1": 566, "symmetry": "B3 (∥ a)", "relative_intensity": 0, "raman_active": true, "kinetic_energy": "O 90%", "motion": "stretches Sn–O"}, {"frequency_cm-1": 603, "symmetry": "B1 (∥ c)", "relative_intensity": 30, "raman_active": true, "kinetic_energy": "O 94%", "motion": "stretches Sn–O"}, {"frequency_cm-1": 620, "symmetry": "B2 (∥ b)", "relative_intensity": 0, "raman_active": true, "kinetic_energy": "O 93%", "motion": "stretches Sn–O"}]}, "ground_state": {"method": "r²SCAN", "program": "dft", "energy_above_hull_meV_per_atom": 0, "magnetic_order": "none"}, "notes_on_the_results": {"notes": ["The second strongest line, at 519 cm⁻¹, is 84% as strong as the strongest, so a small error could make them change places.", "The Born charges, as means over directions and each element's atoms, are 1.21 for Rb, 1.70 for Sn and −2.06 for O. A line's dipole needn't follow from the mean Born charges, since their principal values run from 0.86 to 1.57 for Rb, from 1.28 to 2.18 for Sn and from −3.85 to −1.11 for O."]}, "run_times": {"this_property": ["r²SCAN DFPT Γ-point phonons, permittivity and Born charges with their ground state (20 atoms, 36 k-points, further k-points of its own for the field's response): 2.5 min on 16 vCPUs (Intel Xeon)."]}}